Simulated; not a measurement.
{"formula": "Ta4FeP", "space_group": "P4/mcc", "property": "magnetic ground state among collinear orders", "method": {"name": "r²SCAN", "program": "dft", "known_error": "On metals of V to Ni other than oxides and halides in our tests, it told rightly whether a magnet has a net moment or is an antiferromagnet in 82 of 96, made strong magnets' net moments 14% too large on average, and gave moments to 13 of 22 that have no magnetic order. Its competing phases and elements may have used one too. Put on one zero, their energies agreed within 0.13 meV per atom in nine of ten, but about one magnetic run in fifty ended in another state."}, "notes": ["The moments are spins alone, and a site's is that within a sphere whose radius is about 0.4 of its atom's shortest bond.", "The values with spin–orbit coupling rest on a further run, with no atom moved and the spins started along c. All the others leave it out.", "A real form can lie above another if it is made at high pressure or temperature. DFT can also misrank two forms, as r²SCAN puts rutile above anatase, and hcp Co above bcc.", "r²SCAN puts the magnetic metals Cr, Fe and Co too low in energy beside many of their compounds, so one that has been made can seem unstable, most of all where that element is among its competing phases.", "r²SCAN can give a metal moments that are too large, or that the real one lacks, and can choose the wrong order."], "caution": "Some of these results are doubtful; see the notes after them.", "structure": {"cell": {"a": 6.153, "c": 4.949}, "sites": [["Ta", "8m", 0.159, 0.3335, 0], ["Fe", "2a", 0, 0, 0.25], ["P", "2c", 0.5, 0.5, 0.25]], "relaxed_in": "r²SCAN", "starting_structure": "a calculated one from the Materials Project"}, "values": {"magnetic_order": "antiferromagnetic", "kind_of_order_is_decided_in_this_method": false, "net_moment_μB_per_formula_unit": 0.0, "site_moments_μB": {"Fe": [1.39, -1.39]}, "with_spin_orbit": {"sizes_of_spin_moments_μB": {"Fe": 1.36}}, "without_it_on_the_same_k_points": {"sizes_of_spin_moments_μB": {"Fe": 1.38}}, "list_of_orders": [{"order": "the ground state's order (spins opposed in none of the Fe–Fe pairs at 2.47 Å and all at 6.15 Å)", "energy_meV_per_magnetic_atom": -3.3}, {"order": "parallel spins", "energy_meV_per_magnetic_atom": 0}, {"order": "spins opposed in none of the Fe–Fe pairs at 2.47 Å and half at 6.15 Å", "energy_meV_per_magnetic_atom": 6.3}, {"order": "spins opposed in half of the Fe–Fe pairs at 2.47 Å and none at 6.15 Å", "energy_meV_per_magnetic_atom": 69}, {"order": "spins opposed in all of the Fe–Fe pairs at 2.47 Å and all at 6.15 Å (0.4 μB on Fe)", "energy_meV_per_magnetic_atom": 114}]}, "ground_state": {"method": "r²SCAN", "program": "dft", "energy_above_hull_meV_per_atom": 148}, "notes_on_the_results": {"notes": ["By their coarse meshes of k-points, the list's energies can be several meV off.", "The crystal lies 148 meV per atom above another structure of this formula, one from our own calculations in space group P4/nbm.", "The magnetic order is undecided, since the lowest states are too close to rank with confidence. One of them has a net moment of 1.1 μB per formula unit, and the values are for another. Spins are parallel out to 4.95 Å, and opposed in all of the Fe–Fe pairs at 6.15 Å and in all at 6.63 Å. The spins form alternating (110) layers, 4.4 Å apart.", "This is the lowest state found from 20 collinear starts. The list's distances and energies, per Fe, are from rougher runs with fewer k-points, on one structure close to the final one. With the two compared states relaxed and with the full k-points, this state lies 1.6 meV per Fe below parallel spins. The list leaves out further states, from +73 up."]}}